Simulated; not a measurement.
{"formula": "ScMoMn", "space_group": "Imma", "property": "orbital make-up of the electronic states", "method": {"name": "r²SCAN, with Löwdin's projections of the states", "program": "our DFT code", "known_error": "In our tests on 61 crystals, our DFT code and VASP agreed within 0.05 eV on a centre and 1 point on a share nine times in ten, but another choice of orbitals often changes a share by 10 to 60% of itself, and typically moves a centre by 0.1 eV, or by 0.3 for an early metal's d and 0.7 for a metal's p."}, "notes": ["Our DFT code projects the states on free atoms' orbitals, made orthogonal by Löwdin's method, and our own script averages over energy, so counts and shares are approximate.", "A shell's centre is the mean energy of the middle 80% of its filled states, over all its element's atoms, and its marks are the means around their 10% and 90% points. Its count includes its share of the bonds, so a formally empty shell has one too.", "Energies are from the Fermi level, and states are counted down to −12 eV, or −17 for Sc 3d and Mo 4d. A shell may have gaps between its marks, so its centre is a mean and needn't be a level. Weight in a distant band can pull a mark far out, and the centre too.", "Densities of states are of both spins, and are converged to about 5%, except beside narrow peaks and in dips. Those at the Fermi level are averaged over about 0.1 eV, so beside a steep edge they take in its tail.", "The rest of the states lies in shells that aren't named, such as most elements' outer s, or in no orbital, as between the atoms. Most metals' empty p shells aren't projected on, so their neighbours' counts and shares take in part of that weight.", "The d shell of Sc is wide enough to take in part of the neighbours' states, so its weight in the filled states and at the Fermi level can be too high.", "The remaining notes are on the crystal's structure and ground state.", "r²SCAN can give a metal moments that are too large, or that the real one lacks, and can choose the wrong order."], "structure": {"cell": {"a": 5.336, "b": 5.072, "c": 7.507}, "sites": [["Sc", "4e", 0, 0.25, 0.625], ["Mo", "4a", 0, 0, 0], ["Mn", "4c", 0.25, 0.25, 0.25]], "relaxed_in": "r²SCAN", "starting_structure": "a calculated one from the Alexandria database"}, "values": {"filled_shells": {"Sc 3d": {"electrons_per_atom": 1.8, "centre_eV": -1.41, "lower_mark_eV": -3.4, "upper_mark_eV": -0.2}, "Mo 4d": {"electrons_per_atom": 5.6, "centre_eV": -2.03, "lower_mark_eV": -3.7, "upper_mark_eV": -0.5}, "Mn 3d": {"electrons_per_atom": 5.7, "centre_eV": -2.15, "lower_mark_eV": -3.5, "upper_mark_eV": -0.6}}, "states_at_the_fermi_level_per_eV_per_atom": 0.71, "mean_states_per_eV_per_atom_in_ranges_from_the_fermi_level": {"−1.5 to 0 eV": 1.19, "−0.3 to 0 eV": 1.14, "0 to 0.3 eV": 0.63, "0 to 1.5 eV": 0.85}, "shares_at_the_fermi_level_percent": {"Sc 3d": 30, "Mo 4d": 28, "Mn 3d": 27, "the rest": 14}, "states_at_the_fermi_level_per_eV_per_atom_of_its_element": {"Sc 3d": 0.64, "Mo 4d": 0.6, "Mn 3d": 0.58}}, "ground_state": {"method": "r²SCAN", "program": "our DFT code", "energy_above_hull_meV_per_atom": 51, "magnetic_order": "antiferromagnetic"}, "notes_on_the_results": {"notes": ["Within 1.5 eV of the Fermi level the density of states, per eV and atom and averaged over about 0.1 eV, is highest (1.63) at the lower end of that range. Within 1.5 eV of the Fermi level it is lowest (0.60) at +0.15 eV."]}, "run_times": {"this_property": ["Our DFT code, r²SCAN single point with density of states (12 atoms, 245 k-points, 1,404-point k-mesh for the density of states, spin-polarised): 58 s on 16 vCPUs (AMD EPYC)."]}}